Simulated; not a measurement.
{"formula": "CrP4", "space_group": "C2/c", "property": "relaxed structure and ground state", "method": {"name": "AM05", "program": "VASP 6.6.1", "in_general": "The crystal is relaxed with density functional theory in VASP, a plane-wave PAW code, using AM05, a GGA functional, with spin. DFT starts from a learned potential's guess (PET-MAD or PET-OMat) where that lies near the starting structure, and from the starting structure too where the guess goes far. A few collinear magnetic orders are tried wherever a moment survives, and the relaxation keeps the starting symmetry unless such an order lowers it. All this is at 0 K, for perfectly ordered crystals, without zero-point energy, spin–orbit coupling, a Hubbard U or long-range dispersion forces. VASP gives the energies, forces and stresses, and our own optimiser moves the atoms and the cell, with the stress corrected for the finite cutoff."}, "values": {"volume_Å3_per_atom": 14.37, "density_g_per_cm3": 4.07, "formation_energy_eV_per_atom": -0.379, "band_gap_eV": 0.0, "magnetic_order": "none"}, "structure": {"cell": {"a": 5.136, "b": 10.628, "c": 5.603, "beta": 110.02}, "sites": [["Cr", "4e", 0, 0.0582, 0.25], ["P", "8f", 0.2274, 0.2842, 0.8078], ["P", "8f", 0.2285, 0.4089, 0.3257]], "relaxed_in": "AM05", "starting_structure": "a calculated one from the Materials Project", "before_relaxation": {"space_group": "C2/c", "cell": {"a": 5.174, "b": 10.696, "c": 5.725, "beta": 110.62}, "sites": [["Cr", "4e", 0, 0.061, 0.25], ["P", "8f", 0.2263, 0.2801, 0.8097], ["P", "8f", 0.2274, 0.4114, 0.3226]]}}, "notes_on_the_results": {"notes": ["Relaxed CrP₄: space group C2/c, 10 atoms in the primitive cell, 14.37 Å³ per atom, 4.07 g/cm³", "Neighbours: Cr has 6 P (2 at 2.25, 2 at 2.28 and 2 at 2.33 Å) and 2 Cr at 3.06 Å [CrP₆ octahedron, angles 82 to 96°]. P1 has 3 P (1 at 2.20, 1 at 2.21 and 1 at 2.22 Å) and 1 Cr at 2.28 Å. P2 has 2 P at 2.21 and 2.22 Å and 2 Cr at 2.25 and 2.33 Å.", "Formation energy: −0.379 eV per atom, from bcc Cr (space group Im-3m) and black P (space group Cmce; measured enthalpies usually start from red P or else from white P, which lies higher).", "Magnetism: no moments. No lower state came from starting with parallel or opposed spins.", "Band gap (AM05): none, as the valence and conduction bands overlap, by at least 0.18 eV. The density of states at the Fermi level, averaged over about 0.1 eV, is 0.12 per eV per atom."]}, "run_times": {"this_calculation": ["VASP, AM05 single point, 12 runs (10 atoms): from 27 s (36 k-points, spin-polarised, light settings) to 2.2 min (180 k-points, spin-polarised, light settings) on 16 vCPUs, summing to 12 min.", "VASP, AM05 single point, 10 runs (20 atoms, spin-polarised, light settings): from 2.1 min to 5.3 min (both of those: 96 k-points) on 32 vCPUs, summing to 30 min.", "The learned potential PET-OMat, finite-difference Hessian to precondition DFT's relaxation (10 atoms): 13 s on 4 vCPUs (AMD EPYC).", "VASP, AM05 relaxation (10 atoms, 180 k-points, 5 steps): 3.5 min on 16 vCPUs (AMD EPYC).", "VASP, AM05 single point with band energies (10 atoms, 360 k-points, bands at 1,140 k-points): 7.0 min on 16 vCPUs (AMD EPYC).", "Together these used 22 vCPU-hours."]}}